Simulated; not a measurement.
{"formula": "SrCa3F8", "space_group": "Pm-3m", "property": "surface energy and band edges", "of": {"face": "(2 2 1)", "terminations": ["half a plane of F, with 2 Ca at 0.45 Å beneath it as cut", "half a plane of F, with SrCa at 0.47 Å beneath it as cut"]}, "method": {"name": "r²SCAN on a slab, with HSE06 for the band edges that are marked so", "program": "dft", "known_error": "In our tests on ten faces, ionisation energies were on average 0.4 eV off in HSE06 and 0.8 in r²SCAN, and up to 1.1 and 1.7 too low (MgO), and seven faces' affinities 0.3 and 0.4 eV off on average, and up to 0.9 and 1.2; the surface energy is untested."}, "notes": ["The band edges are the crystal's own, and leave out the face's states in the gap, which either side may hold.", "The cut leaves half of one plane on each side, and a face that ends in a whole plane can have very different values.", "The cut breaks 13.1 Ca–F (2.38 Å) and 4.4 Sr–F (2.45 Å) bonds per nm², for the two new faces together.", "The slab's two sides differ, so its energy and stress are their means, and any pair of numbers is in the order of the terminations.", "The slab is bare and stoichiometric. A learned potential (PET-OMat) chose its cut and starting positions, from which r²SCAN relaxed it, with its middle held. A reconstruction may have been missed.", "The remaining notes are on the crystal's structure and ground state.", "The gap of a halide in r²SCAN is typically 25 to 35% too narrow, by our tests."], "caution": "Some of these results are doubtful; see the notes after them.", "structure": {"cell": {"a": 5.531}, "sites": [["Sr", "1a", 0, 0, 0], ["Ca", "3c", 0, 0.5, 0.5], ["F", "8g", 0.2561, 0.2561, 0.2561]], "relaxed_in": "r²SCAN", "starting_structure": "a calculated one from the Alexandria database", "slab": {"atoms": 108, "thickness_A": 16.6, "surface_cell": {"a": 7.82, "b": 12.37, "gamma": 71.6}}}, "values": {"mean_surface_energy_J_per_m2": 0.58, "ionisation_energy_eV": [8.1, 7.87], "electron_affinity_eV": [0.31, 0.09], "ionisation_energy_hse06_eV": [9.15, 8.93], "electron_affinity_hse06_eV": [-0.08, -0.3], "filled_surface_states_above_valence_top_eV": 0.26, "mean_tensile_surface_stress_averaged_over_directions_N_per_m": 1.1, "outer_atoms_move_out_from_slab_middle_A": [{"F": 0.03}, {"F": -0.02}]}, "ground_state": {"method": "r²SCAN", "program": "dft", "energy_above_hull_meV_per_atom": 13, "magnetic_order": "none"}, "notes_on_the_results": {"notes": ["The slab's lowest empty level lies 0.6 eV below the crystal's conduction band. It isn't counted as a state of the face, since it is bound by under 0.7 eV, if at all, and so probably spreads into the vacuum.", "The gap is wider than any in our tests, so the band edges may be off by more than in those."]}, "run_times": {"this_property": ["The learned potential PET-OMat, first guess at the structure, which DFT may not use (12 atoms): 9 s on 4 vCPUs (Intel Xeon).", "The learned potential PET-OMat, screening and relaxations of candidate slabs, 3 runs (at most 128 atoms): from 35 s (1 face) to 4.6 min (8 faces) on 16 vCPUs, summing to 6.3 min.", "r²SCAN relaxation in a fixed cell, 6 runs (9 k-points, cell with vacuum): from 13 s (36 atoms, 4 steps) to 77 s (108 atoms, 5 steps) on 16 vCPUs (AMD EPYC), summing to 3.5 min.", "r²SCAN single point, 8 runs: from 9 s (12 atoms, 72 k-points) to 38 s (72 atoms, 2 k-points, cell with vacuum) on 4 vCPUs (AMD EPYC), summing to 3.2 min.", "r²SCAN single point, 6 runs (cell with vacuum): from 16 s (72 atoms, 9 k-points) to 1.7 min (108 atoms, 9 k-points) on 16 vCPUs (AMD EPYC), summing to 4.3 min.", "r²SCAN single point with band energies, 3 runs (cell with vacuum): from 32 s (72 atoms, 9 k-points, bands at 7 k-points) to 3.0 min (108 atoms, 9 k-points, bands at 15 k-points) on 16 vCPUs (AMD EPYC), summing to 4.5 min.", "r²SCAN single point with band energies, 2 runs (12 atoms, bands at 1 k-point): 6 s (32 k-points) and 7 s (54 k-points) on 4 vCPUs (AMD EPYC).", "HSE06 single point (12 atoms, 32 k-points): 8 s on 16 vCPUs (AMD EPYC).", "HSE06 single point, 3 runs (cell with vacuum): from 31 s (48 atoms, 4 k-points) to 55 s (72 atoms, 2 k-points) on 16 vCPUs (AMD EPYC), summing to 2.1 min.", "Together these used 5.8 vCPU-hours.", "These runs were for 3 cuts of its faces together."]}}